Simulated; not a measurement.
{"formula": "NaLiPbSe2", "space_group": "C2/m", "property": "Bader charges", "method": {"name": "r²SCAN+rVV10, with Bader's analysis of the density", "program": "our DFT code", "known_error": "In our tests on over 100 crystals, our DFT code's and VASP's mean charges of an element differed by 0.01 e in the median, and by about 0.3 e at most, in perchlorates, where our DFT code's match a calculation with all the electrons."}, "notes": ["Sites are numbered by element in the order of the structure's list, and are given only where an element's atoms differ by 0.05 e or more.", "A Bader charge is not an oxidation state: in a salt it's usually smaller, and in an alloy it also counts how the atoms share the space.", "Our own script averages the atoms' charges, and gives any maximum of the density on a bond between two like atoms of a non-metal or metalloid to those atoms.", "The values leave out spin–orbit coupling.", "The remaining notes are on the crystal's structure and ground state.", "Without spin–orbit coupling, the gap in r²SCAN+rVV10 of a compound of Pb, Bi or Po can be far wider than the real one, as it is in PbTe and Bi₂Te₃.", "With spin–orbit coupling a gap in r²SCAN+rVV10 is usually too narrow, so it needn't be nearer the real one than the gap without."], "structure": {"cell": {"a": 15.11, "b": 4.216, "c": 8.007, "beta": 98.96}, "sites": [["Na", "4i", 0.2164, 0, 0.3037], ["Li", "4i", 0.1889, 0, 0.917], ["Pb", "4i", 0.4715, 0, 0.273], ["Se", "4i", 0.135, 0, 0.603], ["Se", "4i", 0.3612, 0, 0.9516]], "relaxed_in": "r²SCAN+rVV10", "starting_structure": "a calculated one from the Alexandria database"}, "values": {"mean_charges_e": {"Na": 0.85, "Li": 0.87, "Pb": 0.87, "Se": -1.29}, "charges_of_unlike_sites_e": {"Se1": -1.22, "Se2": -1.37}, "mean_basin_volumes_Å3": {"Na": 10.2, "Li": 3.5, "Pb": 30.1, "Se": 41.1}}, "ground_state": {"method": "r²SCAN+rVV10", "program": "our DFT code", "energy_above_hull_meV_per_atom": 74, "magnetic_order": "none"}, "run_times": {"this_property": ["Our DFT code, r²SCAN+rVV10 single point with Bader charges (10 atoms, 160 k-points): 17 s on 16 vCPUs (Intel Xeon)."]}}